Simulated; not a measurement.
{"material": "P2₁/m Ir₄Si₅(001) on P6/mmm HfB₂(10-11)", "family": "joints between two conductors", "design": {"substrate": "HfB2", "film": "Ir4Si5", "fit": 1}, "method": "One abrupt interface between two stoichiometric slabs in vacuum, at 0 K, with the film strained to the substrate. Indices are on the axes of each space group's standard setting. Each crystal was relaxed beforehand in r²SCAN+rVV10 in VASP. The learned potential PET-MAD ranked its faces and endings, and with D3 chose the arrangement, and but for magnetic metals and some other magnets set the film's thinning and inner displacements and each slab's far face, which DFT holds as they are. r²SCAN+rVV10 in our DFT code (PAW, 480 eV, dipole correction) relaxed up to 6 Å on each side of the interface, and the same atoms of each slab alone, for up to three pairs of endings. The values are those of the pair with the highest work of separation less the cost of its two cuts, which is the potential's less what the bare slabs gain in DFT.", "check_against_measurements": {"summary": "The works were compared with published values for 30 pairs. The 6 pairs of solid elements, whose values rest on estimated surface energies, were 0.27 J/m² off (root mean square), but the 24 of a metal on a carbide, nitride or boride, mostly measured as liquid drops and then raised by 28% (the median by which the solid metals' calculated surface energies exceed their liquids' measured surface tensions), were 1.3 J/m² too high on average, and their differences hardly beat predicting none (1.15 against 1.26 J/m²). The work functions of 41 faces, nearly all of elements, were 0.31 eV off, and 0.11 eV too low on average. Works between other compounds, and the distance, are unchecked. About a fifth of the library was added after this comparison: most of its magnets, ordered alloys and semimetals, every crystal of over 24 atoms, and those with Pr, Nd or a noble gas.", "properties": {"work of separation": {"bar": "missed, with an error in a change of 1.18 J/m², against a bar of 0.45 and 1.44 for predicting no change", "least_change_taken_as_resolved": "1.45 J/m²"}, "contact potential": {"bar": "missed, with an error in a change of 0.41 eV, against a bar of 0.30 and 0.82 for predicting no change", "least_change_taken_as_resolved": "0.45 eV"}}}, "warnings": ["Nothing tests how far the two crystals would react in time, or whether this interface could be grown. Other faces, endings or oxygen contents can give very different values."], "substrate": {"formula": "HfB2", "space_group": "P6/mmm", "lattice_lengths_A": [3.133, 3.133, 3.475], "face": "(10-11)", "cells_in_the_ending": 1, "outer_planes_before_relaxing": "B, Hf at 0.4 Å, B at 0.7 Å, B at 2.1 Å", "on_the_relaxed_bare_face": "each element's outermost atom lies at a depth of 0.0 Å for B and 0.2 Å for Hf", "bare_work_function_eV": 4.38}, "film": {"formula": "Ir4Si5", "space_group": "P2_1/m", "lattice_lengths_A": [5.893, 3.611, 12.346], "face": "(001)", "cells_in_the_ending": 1, "outer_planes_before_relaxing": "Ir, Si at 0.3 Å, Si at 1.1 Å, Si at 2.1 Å", "on_the_relaxed_bare_face": "each element's outermost atom lies at a depth of 0.0 Å for Ir and 0.1 Å for Si", "note": "The lattice lengths are the unstrained crystal's, and the bare levels the strained film's.", "bare_work_function_eV": 5.08}, "fit": "4 cells of Ir₄Si₅(001) on 6 of HfB₂(10-11), with [120] along [1-543], in 82.9 Å² and 180 atoms; the film is strained by +1.2% and −3.9% in the plane and +0.9% along its normal", "values": {"work_of_separation_J_per_m2": 3.46, "shortest_distance_across_A": 1.97, "contact_potential_eV": 0.69}, "standard_errors": {"work_of_separation_J_per_m2": 0.11, "contact_potential_eV": 0.16, "shortest_distance_across_A": 0.03}, "definitions": {"work_of_separation_J_per_m2": "The energy to part the interface into two relaxed slabs, with the film still strained.", "shortest_distance_across_A": "The shortest distance between an atom of the substrate and one of the film.", "contact_potential_eV": "The film's work function less the substrate's, on the bare faces that join.", "standard_errors": "Rough allowances for tied endings, a field in a slab, charge in r²SCAN's bands or a semimetal's gap on the k-mesh. They aren't statistical, and leave out the method's own error."}, "search": ["the learned potential PET-MAD, with D3's dispersion, relaxed 48 placings of 3 pairs of endings, and has a work of separation of 3.86 J/m² for this one", "HfB₂ ends, before relaxing and in one cell of its face, in B, Hf at 0.4 Å, B at 0.7 Å, B at 2.1 Å", "Ir₄Si₅ ends, before relaxing and in one cell of its face, in Ir, Si at 0.3 Å, Si at 1.1 Å, Si at 2.1 Å"], "other_endings": ["in the same DFT with Ir₄Si₅ ending in Si, Si at 1.0 Å, Ir₂ at 1.6 Å, Si at 2.7 Å, which ranks 0.11 J/m² behind: contact potential +0.38 eV and work of separation 3.24 J/m², with a bare work function of 4.76 eV for Ir₄Si₅ and Si–B nearest across (its joined cell's furthest atom, of Si, moved 0.50 Å)", "in the same DFT with Ir₄Si₅ ending in Si, Ir at 0.3 Å, Ir at 1.5 Å, Si at 1.9 Å, which ranks 0.41 J/m² behind: contact potential +0.34 eV and work of separation 2.95 J/m², with a bare work function of 4.73 eV for Ir₄Si₅ and Si–B nearest across (its joined cell's furthest atom, of Si, moved 0.64 Å)", "another pair of endings ties with the first, in this ranking or in the potential's alone, so its values could have come first"], "bonding": "shortest distance across 1.97 Å (Si–B, the film's atom first); contacts within 1.17 times their covalent radii and 0.7 Å of both atoms' shortest: Si–B 2.4 per nm² at 1.97–2.21 Å, Ir–B 8.4 per nm² at 2.17–2.39 Å, Si–Hf 8.4 per nm² at 2.57–3.18 Å, Ir–Hf 6.0 per nm² at 2.64–2.98 Å", "structure": {"cell_A": [[-7.832, 4.409, 0.0], [-3.133, -8.818, 0.0], [0.0, 0.0, 38.4]], "symbols": "B Hf B B Hf B B Hf B B Hf B B Hf B B Hf B B Hf B B Hf B B Hf B B Hf B B Hf B B Hf B B Hf B B Hf B B Hf B B Hf B B Hf B B Hf B B Hf B B Hf B B Hf B B Hf B B Hf B B Hf B B Hf B B Hf B B Hf B B Hf B B Hf B B Hf B B Hf B B Hf B B Hf B B Hf B B Hf B B Hf B Ir Si Si Si Ir Ir Si Si Ir Ir Si Si Ir Ir Si Si Si Ir Ir Si Si Si Ir Ir Si Si Ir Ir Si Si Ir Ir Si Si Si Ir Ir Si Si Si Ir Ir Si Si Ir Ir Si Si Ir Ir Si Si Si Ir Ir Si Si Si Ir Ir Si Si Ir Ir Si Si Ir Ir Si Si Si Ir", "substrate_atoms": 108, "positions_from_the_learned_potential_A": [[-7.83, -2.13, 7.36], [-6.26, -3.98, 7.62], [-6.26, -1.51, 7.84], [-6.27, -0.36, 9.37], [-7.83, -2.28, 9.75], [-6.27, -4.2, 10.05], [-6.27, -3.08, 11.5], [-6.27, -0.59, 11.86], [-7.83, -2.53, 12.2], [-7.83, -1.41, 13.63], [-6.27, -3.34, 13.98], [-6.27, -0.86, 14.34], [-7.83, -4.15, 15.76], [-7.83, -1.67, 16.11], [-6.27, -3.59, 16.47], [-6.27, -2.47, 17.92], [-7.85, -4.43, 18.18], [-7.83, -1.95, 18.58], [-4.7, -2.13, 7.36], [-3.13, -3.98, 7.62], [-3.13, -1.51, 7.84], [-3.13, -0.36, 9.37], [-4.7, -2.28, 9.75], [-3.13, -4.2, 10.05], [-3.13, -3.08, 11.5], [-3.13, -0.59, 11.86], [-4.7, -2.53, 12.2], [-4.7, -1.41, 13.63], [-3.13, -3.34, 13.97], [-3.13, -0.86, 14.33], [-4.7, -4.15, 15.76], [-4.71, -1.66, 16.08], [-3.14, -3.6, 16.43], [-3.14, -2.46, 17.76], [-4.72, -4.35, 18.3], [-4.66, -1.91, 18.49], [-6.26, 2.28, 7.36], [-4.7, 0.42, 7.62], [-7.83, -5.92, 7.84], [-7.83, -4.77, 9.37], [-6.27, 2.13, 9.75], [-4.7, 0.21, 10.05], [-4.7, 1.33, 11.5], [-7.83, -5.0, 11.86], [-6.27, 1.88, 12.2], [-6.27, 3.0, 13.63], [-4.7, 1.07, 13.98], [-7.83, -5.27, 14.34], [-6.27, 0.25, 15.77], [-6.27, 2.74, 16.11], [-4.71, 0.79, 16.48], [-4.71, 1.94, 17.85], [-6.27, -0.0, 18.36], [-6.32, 2.49, 18.58], [-1.56, -2.13, 7.36], [-7.83, 0.42, 7.62], [-7.83, 2.9, 7.84], [-7.83, 4.04, 9.37], [-1.57, -2.28, 9.75], [-7.83, 0.21, 10.05], [-7.83, 1.33, 11.5], [-7.83, 3.82, 11.86], [-1.57, -2.53, 12.2], [-1.57, -1.41, 13.63], [-7.83, 1.07, 13.97], [-7.83, 3.55, 14.33], [-1.56, -4.15, 15.73], [-1.55, -1.66, 16.08], [-7.8, 0.81, 16.45], [-7.82, 1.91, 17.9], [-1.55, -4.33, 18.15], [-1.55, -1.94, 18.46], [-6.26, -6.54, 7.36], [-1.57, 0.42, 7.62], [-4.7, -5.92, 7.84], [-4.7, -4.77, 9.37], [-6.27, -6.69, 9.75], [-1.57, 0.21, 10.05], [-4.7, -7.49, 11.5], [-4.7, -5.0, 11.86], [-6.27, -6.93, 12.2], [-6.27, -5.82, 13.63], [-4.7, -7.75, 13.98], [-4.7, -5.27, 14.34], [-3.13, 0.26, 15.75], [-6.27, -6.08, 16.12], [-1.55, 0.83, 16.48], [-4.68, -6.85, 17.97], [-3.11, 0.03, 18.17], [-6.28, -6.31, 18.54], [-3.13, -6.54, 7.36], [-9.4, -3.98, 7.62], [-9.4, -1.51, 7.84], [-9.4, -0.36, 9.37], [-3.13, -6.69, 9.75], [-9.4, -4.2, 10.05], [-9.4, -3.08, 11.5], [-9.4, -0.59, 11.86], [-3.13, -6.93, 12.2], [-3.13, -5.82, 13.63], [-9.4, -3.34, 13.99], [-9.4, -0.86, 14.33], [-3.13, -8.56, 15.78], [-3.14, -6.07, 16.12], [-9.42, -3.6, 16.48], [-9.41, -2.47, 17.9], [-0.04, 0.01, 18.3], [-3.12, -6.27, 18.62], [-7.34, -4.55, 31.04], [-5.15, 2.07, 30.98], [-5.09, -5.49, 30.29], [-8.33, -4.89, 29.09], [-5.86, 1.81, 28.48], [-6.23, -4.0, 28.46], [-6.85, -6.13, 27.42], [-4.78, -3.4, 26.64], [-5.3, 2.03, 25.72], [-6.83, -4.26, 25.69], [-5.03, -5.46, 24.83], [-8.33, -4.9, 24.01], [-5.97, 1.92, 22.88], [-6.3, -4.08, 22.82], [-6.94, -6.25, 22.29], [-4.61, -3.34, 21.15], [-6.91, -4.4, 20.56], [-4.71, 2.01, 20.13], [-3.03, 0.96, 31.04], [-3.98, -1.23, 30.98], [-0.78, 0.02, 30.29], [-4.03, 0.62, 29.09], [-4.69, -1.5, 28.48], [-5.05, -7.31, 28.46], [-2.54, -0.61, 27.42], [-3.6, -6.7, 26.64], [-4.12, -1.28, 25.72], [-2.52, 1.25, 25.69], [-0.69, 0.03, 24.76], [-4.21, 0.58, 24.03], [-4.78, -1.6, 23.04], [-5.12, -7.47, 22.95], [-2.77, -0.74, 22.3], [-3.49, -6.78, 21.43], [-2.52, 1.0, 20.57], [-4.19, -1.03, 20.41], [-8.51, -1.24, 31.04], [-9.46, -3.44, 30.98], [-6.27, -2.18, 30.29], [-9.51, -1.59, 29.09], [-10.17, -3.7, 28.48], [-7.4, -0.69, 28.46], [-8.02, -2.82, 27.42], [-5.95, -0.09, 26.64], [-9.61, -3.48, 25.72], [-8.0, -0.95, 25.69], [-6.21, -2.15, 24.83], [-9.64, -1.67, 24.03], [-10.15, -3.89, 22.89], [-7.53, -0.67, 22.93], [-8.12, -2.82, 22.28], [-5.96, 0.07, 21.36], [-8.09, -0.84, 20.44], [-9.23, -3.02, 20.2], [-1.85, -2.34, 31.04], [-2.8, -4.54, 30.98], [-7.44, 1.13, 30.29], [-2.85, -2.69, 29.09], [-3.51, -4.81, 28.48], [-0.75, -1.79, 28.46], [-9.2, 0.49, 27.42], [-7.13, 3.22, 26.64], [-2.95, -4.59, 25.72], [-1.34, -2.06, 25.69], [-7.37, 1.19, 24.76], [-2.9, -2.71, 24.02], [-3.62, -4.85, 23.05], [-0.87, -1.91, 22.52], [-1.59, -4.03, 22.25], [-6.83, 3.4, 20.84], [-2.05, -2.32, 20.34], [-2.84, -4.82, 20.39]], "relaxed_positions_A": [[-7.83, -2.13, 7.36], [-6.26, -3.98, 7.62], [-6.26, -1.51, 7.84], [-6.27, -0.36, 9.37], [-7.83, -2.28, 9.75], [-6.27, -4.2, 10.05], [-6.27, -3.08, 11.5], [-6.27, -0.59, 11.86], [-7.83, -2.53, 12.2], [-7.83, -1.41, 13.63], [-6.27, -3.34, 13.98], [-6.27, -0.85, 14.34], [-7.83, -4.14, 15.78], [-7.83, -1.66, 16.14], [-6.27, -3.58, 16.48], [-6.26, -2.45, 17.93], [-7.83, -4.41, 18.21], [-7.84, -1.94, 18.6], [-4.7, -2.13, 7.36], [-3.13, -3.98, 7.62], [-3.13, -1.51, 7.84], [-3.13, -0.36, 9.37], [-4.7, -2.28, 9.75], [-3.13, -4.2, 10.05], [-3.13, -3.08, 11.5], [-3.13, -0.59, 11.86], [-4.7, -2.53, 12.2], [-4.7, -1.41, 13.63], [-3.13, -3.34, 13.98], [-3.13, -0.85, 14.34], [-4.71, -4.14, 15.78], [-4.71, -1.64, 16.11], [-3.15, -3.59, 16.45], [-3.15, -2.44, 17.79], [-4.72, -4.33, 18.32], [-4.65, -1.9, 18.52], [-6.26, 2.28, 7.36], [-4.7, 0.42, 7.62], [-7.83, -5.92, 7.84], [-7.83, -4.77, 9.37], [-6.27, 2.13, 9.75], [-4.7, 0.21, 10.05], [-4.7, 1.33, 11.5], [-7.83, -5.0, 11.86], [-6.27, 1.88, 12.2], [-6.27, 3.0, 13.63], [-4.7, 1.07, 14.0], [-7.83, -5.26, 14.34], [-6.27, 0.26, 15.79], [-6.27, 2.75, 16.14], [-4.71, 0.81, 16.5], [-4.71, 1.97, 17.89], [-6.27, 0.01, 18.39], [-6.34, 2.51, 18.65], [-1.56, -2.13, 7.36], [-7.83, 0.42, 7.62], [-7.83, 2.9, 7.84], [-7.83, 4.04, 9.37], [-1.57, -2.28, 9.75], [-7.83, 0.21, 10.05], [-7.83, 1.33, 11.5], [-7.83, 3.82, 11.86], [-1.57, -2.53, 12.2], [-1.57, -1.41, 13.63], [-7.83, 1.07, 13.98], [-7.83, 3.56, 14.34], [-1.56, -4.15, 15.75], [-1.55, -1.66, 16.12], [-7.81, 0.82, 16.47], [-7.82, 1.93, 17.92], [-1.56, -4.31, 18.19], [-1.56, -1.93, 18.48], [-6.26, -6.54, 7.36], [-1.57, 0.42, 7.62], [-4.7, -5.92, 7.84], [-4.7, -4.77, 9.37], [-6.27, -6.69, 9.75], [-1.57, 0.21, 10.05], [-4.7, -7.49, 11.5], [-4.7, -5.0, 11.86], [-6.27, -6.93, 12.2], [-6.27, -5.82, 13.63], [-4.7, -7.75, 14.0], [-4.7, -5.26, 14.34], [-3.13, 0.27, 15.78], [-6.27, -6.07, 16.13], [-1.55, 0.84, 16.5], [-4.68, -6.82, 17.98], [-3.11, 0.04, 18.23], [-6.29, -6.29, 18.54], [-3.13, -6.54, 7.36], [-9.4, -3.98, 7.62], [-9.4, -1.51, 7.84], [-9.4, -0.36, 9.37], [-3.13, -6.69, 9.75], [-9.4, -4.2, 10.05], [-9.4, -3.08, 11.5], [-9.4, -0.59, 11.86], [-3.13, -6.93, 12.2], [-3.13, -5.82, 13.63], [-9.4, -3.34, 13.99], [-9.4, -0.85, 14.33], [-3.14, -8.55, 15.81], [-3.14, -6.06, 16.14], [-9.42, -3.57, 16.5], [-9.41, -2.46, 17.93], [-0.03, 0.04, 18.31], [-3.12, -6.25, 18.64], [-7.32, -4.58, 31.14], [-5.14, 2.03, 31.07], [-5.08, -5.52, 30.38], [-8.32, -4.93, 29.18], [-5.85, 1.77, 28.57], [-6.22, -4.04, 28.55], [-6.84, -6.16, 27.52], [-4.76, -3.43, 26.73], [-5.29, 1.99, 25.81], [-6.82, -4.3, 25.78], [-5.01, -5.5, 24.91], [-8.31, -4.94, 24.09], [-5.96, 1.86, 22.99], [-6.28, -4.12, 22.91], [-6.94, -6.28, 22.35], [-4.58, -3.37, 21.23], [-6.92, -4.4, 20.62], [-4.68, 2.03, 20.18], [-3.02, 0.93, 31.14], [-3.97, -1.27, 31.07], [-0.77, -0.01, 30.38], [-4.02, 0.58, 29.18], [-4.68, -1.54, 28.57], [-5.04, -7.34, 28.55], [-2.53, -0.65, 27.52], [-3.59, -6.74, 26.73], [-4.11, -1.32, 25.81], [-2.51, 1.21, 25.78], [-0.68, 0.0, 24.85], [-4.18, 0.54, 24.09], [-4.72, -1.67, 23.13], [-5.12, -7.49, 23.03], [-2.71, -0.78, 22.37], [-3.45, -6.77, 21.55], [-2.52, 0.95, 20.66], [-4.18, -1.08, 20.47], [-8.5, -1.28, 31.14], [-9.45, -3.48, 31.07], [-6.26, -2.22, 30.38], [-9.5, -1.62, 29.18], [-10.16, -3.74, 28.57], [-7.39, -0.73, 28.55], [-8.01, -2.86, 27.52], [-5.94, -0.13, 26.73], [-9.59, -3.52, 25.81], [-7.99, -0.99, 25.78], [-6.19, -2.19, 24.91], [-9.62, -1.7, 24.1], [-10.15, -3.93, 22.98], [-7.51, -0.74, 23.02], [-8.13, -2.87, 22.36], [-5.94, 0.04, 21.43], [-8.07, -0.86, 20.52], [-9.19, -3.0, 20.25], [-1.84, -2.38, 31.14], [-2.79, -4.58, 31.07], [-7.43, 1.09, 30.38], [-2.84, -2.73, 29.18], [-3.5, -4.84, 28.57], [-0.73, -1.83, 28.55], [-9.19, 0.45, 27.52], [-7.11, 3.18, 26.73], [-2.94, -4.62, 25.81], [-1.33, -2.09, 25.78], [-7.36, 1.15, 24.85], [-2.87, -2.75, 24.15], [-3.57, -4.82, 23.14], [-0.73, -1.87, 22.32], [-1.54, -4.01, 22.32], [-6.76, 3.38, 20.81], [-2.02, -2.33, 20.35], [-2.81, -4.84, 20.45]], "largest_force_eV_per_A": 0.039}, "run_times": ["structure search with the learned potential PET-MAD and D3 (180 atoms): 295 s on 16 vCPUs (Intel Xeon).", "r²SCAN+rVV10 relaxation of a slab in our DFT code, 7 runs (72 to 180 atoms): 74 to 613 s each on 16 vCPUs (Intel Xeon).", "r²SCAN+rVV10 single point of a slab in our DFT code, 7 runs (72 to 180 atoms): 95 to 964 s each on 16 vCPUs (Intel Xeon)."]}